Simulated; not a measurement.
{"material": "amorphous SiO₂/largely crystalline HfO₂ with an oxide layer of 50% Mg and 50% Sm", "family": "dipole layers between amorphous silica and largely crystalline hafnia", "design": {"dopant": "Mg", "codopant": "Sm", "share": 50}, "added_cations_1e14_per_cm2": {"Mg": 3.63, "Sm": 3.63}, "method": "Learned potentials made this structure. NEP89 quenched the two films, and PET-MAD relaxed them, and then, with every mass set to 25 u, melted the middle of the stack at 5000 K, held it at 3200 K for 4.5 ps, cooled it to 1400 K in 9 ps and then to 100 K, and relaxed it. r²SCAN in our DFT code at 500 eV (PAW, Γ point, dipole correction) then relaxed it for up to 12 steps, towards 0.12 eV/Å. Atoms tagged 0 stayed where the potentials put them, and those tagged 2 moved as one body. The undoped stacks' and crystalline oxides' values were calculated beforehand in our DFT code, with the same PAW files. A threshold shift is the vacuum step of a blank, which is the same stack with a layer of HfO₂, less this stack's. The learned potential is poor for open 4f shells, so it melted Y in place of Sm, and only the DFT relaxation tells the two apart. There Sm is trivalent, with its 4f electrons held in the core, so their levels are left out of the gap.", "check_against_measurements": "This method missed its check: for six elements, differences between mean shifts were 0.32 V off, where 0.25 was allowed and predicting no change gives 0.44. That supports a large change's direction, and not its size. The other quantities are unchecked. No measured shift was compared for Sm.", "limits": "There is no silicon channel, gate metal or fixed charge, and the layer was put at the interface by hand. The potentials have no explicit long-range electrostatics. PET-MAD's energies favour large dipoles more than r²SCAN's do, so it probably exaggerates differences between layers. The slab's free faces can set its gap. The melt's height is fixed by an assumed volume for each oxide, which the added thickness mostly repeats.", "note": "This is one small glass. Its step scatters from glass to glass by 0.6 to 1.2 V, depending on the layer, so only the mean of many is a prediction. A state's shares are as our DFT code divides it among the atoms, and another division would give other shares.", "caution": "Some of these results are doubtful; see the notes after them.", "zero_of_the_shifts": "The blank only adds HfO₂ to HfO₂, which should shift nothing, yet its vacuum step lies 0.26 ± 0.05 V from that of the stack with no layer, for an unknown cause. So the zero of these shifts is unsure by about that much, and those from the blank were mostly more negative than the measured ones.", "threshold_shift_of_all_cells_V": {"mean": -0.436, "standard_error": 0.072, "cells": 128, "mean_from_the_stack_with_no_layer": -0.172}, "r2SCAN": {"vacuum_step_hafnia_less_silica_eV": -1.775, "slab_gap_eV": 3.363, "highest_filled_state_shares": {"O": 0.94, "Si": 0.01, "Hf": 0.01, "Sm": 0.04, "Mg": 0.01}, "lowest_empty_state_shares": {"O": 0.42, "Si": 0.0, "Hf": 0.57, "Sm": 0.0, "Mg": 0.0}, "threshold_shift_V": 0.979, "largest_force_left_eV_per_angstrom": 0.164, "dopants": {"Mg": {"effective_coordination_number": 4.03, "oxygen_bond_angstrom": 1.981, "share_of_its_oxygens_on_Si": 0.77, "share_of_its_oxygens_on_Hf": 0.15}, "Sm": {"effective_coordination_number": 4.67, "oxygen_bond_angstrom": 2.306, "share_of_its_oxygens_on_Si": 0.41, "share_of_its_oxygens_on_Hf": 0.47}}, "Si_O_Si_bridges": 40, "oxygens_on_one_Si": 16, "O_O_bonds": 0}, "structure_from_the_learned_potentials": {"cell_angstrom": [10.5, 10.5, 28.0], "elements": "O Si O O Si O O O Si O O O Si Si O O Si O O Si Si Si O O O O O O O Si Si O O Si O Si Si O Si O O O O O O O Si O O Si O Si O Si O Si O O O Si O O O Si O O Si Si O O O O O O Hf O O Hf O Hf O Hf O O Hf O O O O O O Hf O O Hf Hf O O Hf O Hf O O O O O O Hf Hf Hf O Hf O Hf Hf O Hf O O O O Hf O O O Hf Hf O O Hf O O O Hf O O Hf O O O Hf O O O Sm O O O Mg O Sm O Sm Sm Mg O O Mg O Mg O O", "tags": "111010011110011110000000011011011100110100001000111110100110100100001011222122221211212122112121111122112111112221121122112212211222121112221221111111111111111111", "positions_angstrom": [[0.956, 9.477, 11.488], [10.354, 0.067, 11.071], [5.974, 6.174, 8.873], [5.727, 4.44, 7.105], [4.207, 7.314, 11.498], [9.86, 3.636, 5.705], [4.069, 10.345, 7.443], [7.831, 7.665, 10.299], [7.258, 2.002, 15.18], [7.036, 4.007, 9.6], [5.319, 8.019, 12.484], [3.89, 1.062, 5.101], [5.192, 7.603, 5.889], [5.979, 1.126, 10.746], [0.749, 4.907, 9.728], [3.215, 5.773, 8.916], [1.586, 6.028, 9.04], [2.062, 2.992, 5.454], [9.553, 6.292, 5.863], [6.739, 4.906, 8.262], [4.602, 10.347, 5.898], [10.162, 10.208, 6.331], [0.714, 2.523, 7.641], [4.682, 3.587, 5.017], [3.867, 2.398, 7.36], [5.584, 10.029, 13.946], [2.657, 3.272, 11.177], [0.279, 1.008, 5.533], [8.928, 2.345, 8.93], [8.485, 8.641, 9.224], [3.622, 2.554, 5.74], [1.422, 7.471, 9.838], [4.765, 1.771, 11.584], [6.299, 9.306, 12.69], [6.201, 0.14, 6.066], [4.479, 6.776, 8.733], [1.336, 7.933, 11.356], [0.445, 1.305, 10.132], [4.22, 1.172, 8.385], [3.171, 1.12, 9.637], [7.399, 4.626, 5.129], [4.439, 8.884, 5.191], [8.222, 4.952, 7.576], [5.248, 6.187, 5.094], [5.675, 1.229, 9.147], [1.017, 6.368, 7.57], [5.783, 4.693, 5.512], [9.318, 7.638, 8.198], [9.497, 5.706, 13.83], [0.521, 5.997, 13.462], [2.332, 1.002, 12.312], [3.16, 1.765, 11.164], [0.347, 1.741, 15.324], [8.778, 4.847, 6.029], [6.27, 10.148, 11.32], [7.301, 9.563, 6.568], [8.658, 9.953, 5.79], [1.33, 4.747, 12.894], [2.765, 7.793, 12.086], [10.303, 7.266, 6.954], [7.381, 1.908, 11.092], [10.142, 0.188, 7.885], [4.367, 7.405, 7.259], [8.202, 3.054, 10.188], [7.586, 9.566, 8.171], [0.325, 8.695, 6.3], [10.347, 1.604, 8.652], [0.586, 2.57, 6.026], [9.19, 3.551, 11.368], [6.732, 8.081, 6.166], [9.245, 9.786, 10.193], [4.396, 7.829, 9.976], [8.768, 9.453, 20.969], [5.269, 6.73, 21.168], [1.77, 8.204, 22.554], [7.129, 5.387, 19.232], [3.511, 1.808, 22.978], [0.015, 0.368, 21.448], [5.262, 4.201, 20.971], [0.016, 5.617, 21.455], [2.996, 1.484, 14.944], [5.271, 8.204, 22.558], [5.254, 5.744, 17.303], [4.115, 4.606, 14.379], [7.017, 0.366, 21.455], [1.453, 7.723, 17.682], [7.014, 1.806, 22.983], [6.884, 0.176, 19.204], [0.019, 9.499, 22.921], [1.767, 6.73, 21.166], [5.107, 10.249, 17.154], [6.098, 1.527, 17.724], [1.765, 1.48, 21.162], [8.909, 7.929, 17.455], [8.763, 2.953, 22.559], [1.928, 9.376, 18.854], [3.591, 8.057, 18.971], [7.701, 2.409, 16.751], [5.126, 9.251, 18.952], [1.26, 6.77, 14.652], [1.763, 2.952, 22.555], [7.022, 9.5, 22.931], [1.69, 10.367, 17.118], [6.817, 2.859, 19.085], [3.518, 7.06, 22.978], [4.596, 2.837, 17.806], [3.534, 0.098, 19.359], [5.283, 4.409, 18.894], [1.605, 8.348, 15.711], [3.182, 6.44, 17.612], [0.015, 1.805, 22.979], [3.516, 5.617, 21.453], [8.768, 6.73, 21.167], [10.481, 1.051, 17.114], [4.256, 10.493, 15.273], [8.766, 1.483, 21.166], [1.271, 0.558, 13.961], [10.071, 2.647, 18.223], [3.521, 9.502, 22.929], [0.02, 7.058, 22.982], [10.484, 10.231, 19.18], [8.572, 9.373, 18.778], [5.274, 9.451, 20.973], [5.267, 1.479, 21.169], [7.657, 3.176, 14.183], [8.77, 8.204, 22.556], [7.016, 5.615, 21.456], [8.742, 0.024, 17.13], [0.082, 9.493, 14.927], [3.516, 0.366, 21.452], [7.006, 4.248, 22.932], [1.773, 9.451, 20.968], [2.639, 9.57, 14.453], [5.263, 2.954, 22.557], [6.803, 8.126, 18.884], [8.261, 5.033, 16.849], [7.231, 6.729, 17.438], [8.757, 4.203, 20.974], [7.02, 7.056, 22.983], [1.763, 4.201, 20.972], [8.442, 3.733, 18.384], [0.008, 4.248, 22.928], [3.512, 4.251, 22.929], [2.349, 4.879, 16.902], [8.402, 9.179, 15.242], [6.899, 5.865, 13.607], [10.043, 0.79, 12.503], [5.675, 1.718, 15.588], [8.086, 4.933, 14.811], [7.753, 8.725, 13.106], [8.213, 6.704, 12.176], [3.633, 5.402, 19.371], [3.436, 3.399, 15.901], [5.094, 6.523, 14.4], [0.737, 3.793, 11.21], [3.601, 7.702, 16.007], [6.76, 7.632, 15.767], [3.283, 4.456, 12.59], [0.208, 7.079, 12.193], [8.596, 2.081, 12.818], [4.409, 5.809, 11.905], [7.97, 0.73, 14.527]]}, "structure_after_r2SCAN": {"cell_angstrom": [10.5, 10.5, 28.0], "elements": "O Si O O Si O O O Si O O O Si Si O O Si O O Si Si Si O O O O O O O Si Si O O Si O Si Si O Si O O O O O O O Si O O Si O Si O Si O Si O O O Si O O O Si O O Si Si O O O O O O Hf O O Hf O Hf O Hf O O Hf O O O O O O Hf O O Hf Hf O O Hf O Hf O O O O O O Hf Hf Hf O Hf O Hf Hf O Hf O O O O Hf O O O Hf Hf O O Hf O O O Hf O O Hf O O O Hf O O O Sm O O O Mg O Sm O Sm Sm Mg O O Mg O Mg O O", "tags": "111010011110011110000000011011011100110100001000111110100110100100001011222122221211212122112121111122112111112221121122112212211222121112221221111111111111111111", "positions_angstrom": [[0.801, 9.393, 11.535], [10.326, 0.072, 11.069], [5.973, 6.167, 8.879], [5.727, 4.44, 7.105], [4.143, 7.291, 11.515], [9.86, 3.636, 5.705], [4.069, 10.345, 7.443], [7.774, 7.667, 10.234], [7.451, 1.945, 15.192], [7.022, 4.022, 9.615], [5.328, 7.934, 12.438], [3.89, 1.062, 5.101], [5.192, 7.603, 5.889], [5.998, 1.084, 10.729], [0.785, 4.918, 9.765], [3.224, 5.755, 8.896], [1.602, 6.029, 9.03], [2.062, 2.992, 5.454], [9.553, 6.292, 5.863], [6.739, 4.906, 8.262], [4.602, 10.347, 5.898], [10.162, 10.208, 6.331], [0.714, 2.523, 7.641], [4.682, 3.587, 5.017], [3.867, 2.398, 7.36], [5.864, 9.852, 13.933], [2.611, 3.182, 11.248], [0.279, 1.008, 5.533], [8.938, 2.358, 8.952], [8.477, 8.653, 9.212], [3.622, 2.554, 5.74], [1.453, 7.491, 9.796], [4.781, 1.725, 11.568], [6.399, 9.15, 12.565], [6.201, 0.14, 6.066], [4.479, 6.776, 8.733], [1.315, 7.903, 11.322], [0.458, 1.29, 10.119], [4.22, 1.172, 8.385], [3.164, 1.114, 9.609], [7.399, 4.626, 5.129], [4.439, 8.884, 5.191], [8.222, 4.952, 7.576], [5.248, 6.187, 5.094], [5.684, 1.231, 9.137], [1.017, 6.368, 7.57], [5.783, 4.693, 5.512], [9.318, 7.638, 8.198], [9.477, 5.916, 13.948], [0.494, 5.963, 13.448], [2.378, 0.806, 12.191], [3.179, 1.702, 11.142], [0.615, 1.884, 15.331], [8.778, 4.847, 6.029], [6.279, 10.092, 11.263], [7.301, 9.563, 6.568], [8.658, 9.953, 5.79], [1.152, 4.575, 12.984], [2.744, 7.899, 12.058], [10.303, 7.266, 6.954], [7.39, 1.892, 11.092], [10.142, 0.188, 7.885], [4.367, 7.405, 7.259], [8.176, 3.052, 10.189], [7.586, 9.566, 8.171], [0.325, 8.695, 6.3], [10.347, 1.604, 8.652], [0.586, 2.57, 6.026], [9.125, 3.663, 11.356], [6.732, 8.081, 6.166], [9.192, 9.832, 10.182], [4.384, 7.788, 9.996], [8.707, 9.429, 20.869], [5.208, 6.706, 21.068], [1.708, 8.181, 22.454], [7.06, 5.343, 19.188], [3.45, 1.785, 22.878], [-0.046, 0.344, 21.348], [5.201, 4.177, 20.871], [-0.046, 5.593, 21.354], [3.182, 1.469, 14.693], [5.21, 8.18, 22.458], [5.22, 5.762, 17.256], [3.841, 4.461, 14.503], [6.956, 0.342, 21.355], [1.472, 7.868, 17.533], [6.953, 1.782, 22.883], [6.814, 0.17, 19.095], [-0.042, 9.476, 22.821], [1.706, 6.706, 21.066], [5.019, 10.25, 17.044], [6.006, 1.528, 17.605], [1.704, 1.457, 21.062], [8.972, 7.732, 17.64], [8.702, 2.929, 22.459], [1.875, 9.462, 18.747], [3.517, 8.084, 18.956], [7.808, 2.256, 16.793], [5.066, 9.264, 18.849], [1.414, 6.767, 14.479], [1.702, 2.928, 22.455], [6.961, 9.476, 22.831], [1.687, 10.533, 17.071], [6.717, 2.84, 18.976], [3.457, 7.036, 22.878], [4.493, 2.852, 17.611], [3.501, 0.14, 19.264], [5.213, 4.373, 18.768], [1.73, 8.324, 15.569], [3.182, 6.503, 17.601], [-0.046, 1.781, 22.879], [3.455, 5.593, 21.353], [8.706, 6.707, 21.067], [10.417, 1.008, 16.993], [4.422, 10.504, 15.099], [8.704, 1.459, 21.065], [1.41, 0.57, 13.916], [10.09, 2.554, 18.189], [3.46, 9.478, 22.829], [-0.041, 7.034, 22.882], [10.425, 10.249, 19.097], [8.525, 9.324, 18.693], [5.213, 9.427, 20.873], [5.206, 1.455, 21.069], [7.851, 3.193, 14.288], [8.708, 8.18, 22.455], [6.955, 5.592, 21.356], [8.753, -0.172, 16.994], [0.217, 9.555, 14.872], [3.455, 0.343, 21.352], [6.945, 4.224, 22.832], [1.712, 9.428, 20.868], [2.772, 9.574, 14.382], [5.202, 2.93, 22.457], [6.704, 8.132, 18.709], [8.291, 4.901, 16.889], [7.287, 6.621, 17.452], [8.696, 4.179, 20.874], [6.959, 7.032, 22.883], [1.702, 4.177, 20.872], [8.447, 3.631, 18.408], [-0.053, 4.224, 22.828], [3.45, 4.228, 22.829], [2.053, 5.128, 16.954], [8.487, 9.007, 15.018], [6.834, 5.607, 13.408], [10.105, 0.878, 12.471], [5.87, 1.601, 15.489], [8.053, 5.04, 14.843], [7.849, 8.533, 12.883], [8.22, 6.332, 11.921], [3.58, 5.365, 19.286], [2.748, 3.336, 15.963], [5.04, 6.332, 14.38], [0.712, 3.732, 11.191], [3.679, 7.705, 15.964], [7.015, 7.248, 15.612], [3.154, 4.349, 12.683], [0.258, 6.906, 12.081], [8.64, 2.107, 12.833], [4.192, 5.787, 12.002], [8.187, 0.729, 14.457]]}, "notes_on_the_results": {"known_limit": "Where our DFT code holds a lanthanide's 4f shell in the core, it uses pslibrary's PAW files with an added f projector. That projector was set by agreement with VASP, so a repeat in VASP isn't wholly independent. "}, "run_times": ["melt and quench of 2 cells with the learned potential PET-MAD, 64 runs (162 atoms): 2,073 to 5,385 s each on 4 vCPUs (AMD EPYC, Intel Xeon).", "r²SCAN relaxation in our DFT code, 128 runs (162 atoms): 126 to 837 s each on 16 vCPUs (AMD EPYC, Intel Xeon).", "HSE06 single point in our DFT code, 4 runs (162 atoms): 454 to 574 s each on 16 vCPUs (AMD EPYC)."]}